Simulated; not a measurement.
{"material": "amorphous La₇₂Al₂₈ oxide", "family": "amorphous high-κ oxides", "design": {"base": "La", "second": "Al", "second_percent": 28, "third": null, "third_percent": 0, "fourth": null, "fourth_percent": 0, "nitrogen": 0}, "nominal_atomic_percent": {"Al": 11.2, "La": 28.8, "O": 60.0}, "method": "One cell of this glass, which learned potentials quenched from the melt and DFT then relaxed. One cell's values scatter about the glass's. Springs kept the hot anions from pairing. So fast a quench leaves more disorder than a real glass has, and the composition may really crystallise or unmix. VASP then calculated the cells in r²SCAN+rVV10 at one k-point, without spin. A cell counts as relaxed if no force is over 0.15 eV/Å. A learned potential proposes how the ions follow a strain or a field, and directions in which it slides are pinned. That can leave one cell's modulus a fifth too high. The moduli are Voigt's averages, an upper bound. Neighbours are counted within 1.32 times the cation's usual distance to its three nearest anions, and their means are over the cations. The mean bond length averages each kind of bond's median. The formation energy is from the elements' crystals and molecules, whose runs had their own cutoff and k-meshes, with no correction. The electrons' responses are plain r²SCAN's. The spectrum is of independent electrons on a finer mesh, with the empty bands raised by HSE06's shift. Tauc's line is fitted where α is 30,000 to 200,000 per cm, and no gap is given where it ends well below the cells' lowest transitions. The index is at 633 nm, from ε∞ in a finite field, with that spectrum's dispersion.", "check_against_measurements": {"summary": "Against measurements on dense films and bulk glasses of oxides and oxynitrides, this method's mean error, and its root-mean-square error in a change, were: density 1% low and 5% (45 cases); Young's modulus 18% low and 21% (29 cases); index 1% high and 3% (34 cases); dielectric constant κ 3% low and 37% (76 cases); Tauc gap 13% low and 23% (31 cases, and 1 with no value). Over amorphous materials of all sorts, they were 1% high and 2% for 50 bond lengths, and 1% high and 13% for 53 coordination numbers. No formation energy or thermal conductivity was compared.", "properties": {"density": {"bar": "met", "least_change_taken_as_resolved": "12%"}, "Young's modulus": {"bar": "missed, with an error in a change of 21% (23% among films), against a bar of 11% and 64% for predicting no change", "least_change_taken_as_resolved": "26%"}, "refractive index": {"bar": "missed, with an error in a change of 4.1% among films, against a bar of 3.5% and 19% for predicting no change", "least_change_taken_as_resolved": "7%"}, "dielectric constant κ": {"bar": "missed, with an error in a change of 37% (45% among films), against a bar of 15% and 90% for predicting no change", "least_change_taken_as_resolved": "57%"}, "Tauc gap": {"bar": "missed, with an error in a change of 23%, against a bar of 9% and 39% for predicting no change", "least_change_taken_as_resolved": "26%"}, "mean bond length": {"bar": "missed, with an error in a change of 2.7% among films, against a bar of 2% and 22% for predicting no change", "least_change_taken_as_resolved": "4%"}, "mean coordination number": {"bar": "missed, with an error in a change of 13% (15% among films), against a bar of 10% and 69% for predicting no change", "least_change_taken_as_resolved": "17%"}}}, "known_limit": "In the comparison with measurements, five of nine films with much La or Zr had a calculated κ of 1.6 to 1.8 times the measured one, though two of LaLuO₃ had a third too little. So a rise in κ that comes from adding either may not be real.", "atoms_in_the_cell": {"Al": 11, "La": 29, "O": 60}, "density_g_per_cm3": 5.574, "youngs_modulus_gpa": 80.329, "mean_coordination": 5.9, "mean_bond_length_angstrom": 2.335, "formation_energy_ev_per_atom": -3.575, "bulk_modulus_gpa": 84.545, "shear_modulus_gpa": 29.937, "failures": [], "structure_from_the_learned_potential": {"cubic_cell_side_angstrom": 11.648, "positions_angstrom": {"Al": [[10.132, 5.996, 11.022], [0.579, 5.931, 8.81], [7.925, 0.79, 0.662], [8.747, 9.614, 7.899], [2.122, 8.259, 7.303], [4.433, 9.633, 10.814], [0.001, 2.2, 4.576], [2.054, 9.84, 2.991], [5.471, 4.231, 8.648], [8.658, 6.76, 1.978], [2.134, 11.268, 0.134]], "La": [[6.575, 0.478, 8.516], [0.361, 9.0, 10.0], [6.303, 6.202, 10.876], [8.079, 8.511, 4.762], [8.608, 6.518, 8.019], [8.08, 9.356, 11.576], [10.578, 2.629, 7.398], [2.851, 6.307, 11.093], [0.87, 2.911, 11.004], [0.176, 7.553, 2.056], [2.294, 1.419, 2.657], [10.557, 11.015, 2.354], [6.464, 3.713, 2.296], [4.905, 7.94, 2.166], [2.408, 3.632, 7.84], [8.402, 3.283, 10.162], [2.711, 0.153, 8.667], [11.332, 10.007, 6.018], [4.968, 2.272, 5.422], [0.512, 5.789, 5.246], [10.104, 3.5, 2.199], [3.053, 4.676, 3.099], [4.537, 2.69, 11.317], [8.113, 4.291, 5.241], [10.18, 0.338, 10.055], [4.707, 10.169, 5.676], [8.26, 0.65, 4.972], [5.033, 6.256, 6.045], [5.41, 11.609, 2.247]], "O": [[1.715, 2.685, 4.578], [10.346, 10.064, 0.079], [3.487, 0.618, 0.664], [9.504, 10.386, 4.394], [4.402, 4.791, 9.983], [7.533, 10.505, 6.928], [2.977, 2.293, 9.736], [1.77, 7.246, 8.73], [10.303, 10.333, 8.397], [2.795, 5.497, 5.279], [9.736, 7.165, 0.618], [8.565, 5.603, 10.289], [7.158, 7.48, 1.376], [8.204, 2.505, 3.389], [6.377, 5.72, 8.44], [0.857, 7.905, 6.123], [5.348, 9.828, 0.716], [7.097, 2.322, 6.104], [9.578, 7.562, 3.247], [6.149, 2.733, 9.298], [10.83, 6.7, 9.516], [1.469, 4.805, 9.819], [8.764, 1.38, 8.479], [2.641, 9.915, 10.808], [0.936, 0.388, 10.737], [2.387, 3.321, 1.162], [11.466, 1.585, 2.884], [4.404, 0.522, 6.992], [4.624, 4.008, 7.139], [3.77, 8.253, 6.733], [0.869, 5.583, 2.931], [7.861, 11.596, 10.739], [9.324, 1.836, 0.506], [5.661, 4.557, 4.417], [0.457, 9.638, 3.71], [6.397, 1.589, 0.931], [1.203, 1.777, 7.704], [6.045, 0.085, 4.487], [4.378, 5.759, 1.42], [6.635, 4.142, 0.048], [9.434, 8.476, 6.692], [5.655, 8.395, 4.361], [0.365, 4.904, 7.411], [8.99, 4.344, 7.42], [10.647, 3.68, 4.756], [8.113, 8.708, 9.286], [10.852, 0.986, 5.576], [7.48, 6.483, 5.849], [4.572, 7.856, 10.802], [1.383, 10.886, 1.673], [4.901, 10.789, 9.576], [3.338, 10.815, 3.705], [1.546, 9.864, 7.855], [8.423, 5.124, 2.54], [10.756, 4.571, 0.172], [4.466, 2.306, 3.044], [10.691, 2.672, 9.704], [0.926, 7.472, 11.575], [2.578, 8.286, 2.404], [8.062, 11.123, 1.834]]}}, "structure_relaxed_by_dft": {"cubic_cell_side_angstrom": 11.633, "positions_angstrom": {"Al": [[10.134, 6.01, 11.012], [0.586, 5.937, 8.805], [7.917, 0.787, 0.631], [8.726, 9.598, 7.906], [2.111, 8.252, 7.293], [4.433, 9.637, 10.8], [0.021, 2.173, 4.562], [2.046, 9.818, 2.986], [5.466, 4.23, 8.638], [8.65, 6.754, 1.99], [2.12, 11.237, 0.132]], "La": [[6.556, 0.489, 8.51], [0.341, 9.0, 10.003], [6.3, 6.212, 10.859], [8.053, 8.513, 4.755], [8.617, 6.513, 8.014], [8.073, 9.336, 11.575], [10.585, 2.619, 7.369], [2.852, 6.335, 11.072], [0.847, 2.917, 11.015], [0.161, 7.538, 2.073], [2.308, 1.389, 2.655], [10.523, 11.007, 2.352], [6.488, 3.699, 2.296], [4.886, 7.931, 2.161], [2.42, 3.629, 7.867], [8.4, 3.309, 10.125], [2.7, 0.149, 8.67], [11.301, 9.978, 6.012], [4.939, 2.286, 5.412], [0.522, 5.761, 5.246], [10.107, 3.495, 2.193], [3.052, 4.662, 3.079], [4.51, 2.695, 11.336], [8.113, 4.299, 5.231], [10.163, 0.343, 10.031], [4.681, 10.161, 5.684], [8.262, 0.659, 5.062], [5.022, 6.263, 6.025], [5.433, 11.602, 2.253]], "O": [[1.733, 2.66, 4.56], [10.342, 10.032, 0.071], [3.476, 0.598, 0.657], [9.465, 10.394, 4.377], [4.383, 4.792, 9.954], [7.517, 10.494, 6.931], [2.975, 2.277, 9.746], [1.776, 7.251, 8.733], [10.29, 10.3, 8.404], [2.798, 5.501, 5.246], [9.716, 7.162, 0.628], [8.566, 5.614, 10.282], [7.147, 7.467, 1.395], [8.209, 2.474, 3.387], [6.404, 5.696, 8.447], [0.826, 7.87, 6.139], [5.34, 9.817, 0.723], [7.059, 2.365, 6.093], [9.558, 7.589, 3.245], [6.151, 2.738, 9.289], [10.814, 6.704, 9.497], [1.456, 4.813, 9.837], [8.778, 1.349, 8.378], [2.637, 9.883, 10.793], [0.921, 0.361, 10.715], [2.389, 3.292, 1.15], [11.461, 1.576, 2.863], [4.388, 0.54, 6.984], [4.615, 4.021, 7.127], [3.758, 8.23, 6.713], [0.822, 5.539, 2.91], [7.845, 11.595, 10.688], [9.32, 1.833, 0.49], [5.613, 4.579, 4.373], [0.455, 9.629, 3.719], [6.396, 1.588, 0.915], [1.219, 1.784, 7.687], [6.055, 0.074, 4.496], [4.371, 5.748, 1.399], [6.652, 4.154, 0.058], [9.403, 8.469, 6.692], [5.637, 8.386, 4.357], [0.383, 4.897, 7.413], [9.012, 4.354, 7.399], [10.642, 3.643, 4.783], [8.082, 8.695, 9.292], [10.868, 0.952, 5.565], [7.477, 6.473, 5.836], [4.589, 7.867, 10.778], [1.371, 10.853, 1.67], [4.89, 10.799, 9.569], [3.33, 10.793, 3.703], [1.552, 9.874, 7.798], [8.448, 5.123, 2.583], [10.722, 4.562, 0.172], [4.477, 2.292, 3.006], [10.675, 2.662, 9.68], [0.883, 7.436, 11.566], [2.561, 8.257, 2.402], [8.044, 11.086, 1.781]]}}, "run_times": ["melt and quench on the learned potential PET-MAD-S 1.6, 3 runs (100 atoms): 7,388 to 7,962 s each on 4 vCPUs (AMD EPYC).", "r²SCAN+rVV10 relaxation in VASP, 6 runs (100 atoms): 562 to 898 s each on 16 vCPUs (AMD EPYC, Intel Xeon).", "r²SCAN response to a field in VASP, 4 runs (100 atoms): 1,899 to 4,425 s each on 16 vCPUs (AMD EPYC, Intel Xeon).", "a step, with no result: 5,065 s on 16 vCPUs (AMD EPYC).", "r²SCAN+rVV10 force constants in VASP, 4 runs (100 atoms): 1,024 to 1,398 s each on 16 vCPUs (AMD EPYC, Intel Xeon).", "r²SCAN+rVV10 elastic constants in VASP, 5 runs (100 atoms): 1,385 to 4,356 s each on 16 vCPUs (AMD EPYC).", "HSE06 levels in VASP, 4 runs (100 atoms): 347 to 497 s each on 16 vCPUs (AMD EPYC, Intel Xeon).", "r²SCAN optical spectrum in VASP, 4 runs (100 atoms): 910 to 1,988 s each on 16 vCPUs (AMD EPYC, Intel Xeon).", "melt and quench on the learned potential PET-MAD-S 1.6 (with VASP's single points, to correct its pressure), 3 runs (100 atoms): 7,757 to 8,150 s each on 4 vCPUs (AMD EPYC).", "r²SCAN+rVV10 elastic constants in VASP, with no result: 2,578 s on 16 vCPUs (AMD EPYC)."]}